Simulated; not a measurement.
{"formula": "PbRu2O6", "space_group": "P-31m", "property": "band gap", "method": {"name": "HSE06, without phonons or spin–orbit coupling", "program": "dft", "known_error": "In our one test on a magnet of a 4d or 5d metal HSE06's gap was about 2 eV wider than the measured one, and in 44 magnetic insulators of 3d metals it missed by 0.7 eV on average."}, "notes": ["Whether the gap is direct is judged in the zone of the magnetic cell, which is twice as large as the crystal's primitive cell and folds its bands.", "Spin–orbit coupling, which is left out, may change this gap.", "The remaining notes are on the crystal's structure and ground state.", "The magnetic orders were compared without spin–orbit coupling, which is strong on Ru, and can change which is lowest.", "r²SCAN can choose the wrong magnetic order, or give one to a crystal that really has none."], "values": {"band_gap_eV": 1.28, "gap_type": "indirect", "least_direct_gap_eV": 1.61, "band_gap_with_spin_orbit_eV": null}, "structure": {"cell": {"a": 5.236, "c": 5.125}, "sites": [["Pb", "1a", 0, 0, 0], ["Ru", "2d", "1/3", "2/3", 0.5], ["O", "6k", 0.3805, 0, 0.2952]], "relaxed_in": "r²SCAN", "starting_structure": "a calculated one from the Open Quantum Materials Database"}, "ground_state": {"method": "r²SCAN", "program": "dft", "energy_above_hull_meV_per_atom": 0, "band_gap_eV": 0.69, "band_gap_with_spin_orbit_eV": 0.62, "magnetic_order": "antiferromagnetic"}, "notes_on_the_results": {"notes": ["HSE06 with spin–orbit coupling isn't set up here for magnets. The change that the coupling makes in r²SCAN would leave a gap of 1.21 eV, but what it does to this partly filled shell there needn't hold in HSE06."]}, "run_times": {"this_property": ["HSE06 single point with band energies (18 atoms, 32 k-points, bands at 5 k-points, spin-polarised): 41 s on 16 vCPUs (Intel Xeon)."]}}